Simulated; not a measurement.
{"material": "amorphous SiO₂/largely crystalline HfO₂ with an oxide layer of 50% Ca and 50% Y", "family": "dipole layers between amorphous silica and largely crystalline hafnia", "design": {"dopant": "Ca", "codopant": "Y", "share": 50}, "added_cations_1e14_per_cm2": {"Ca": 3.63, "Y": 3.63}, "method": "Learned potentials made this structure. NEP89 quenched the two films, and PET-MAD relaxed them, and then, with every mass set to 25 u, melted the middle of the stack at 5000 K, held it at 3200 K for 4.5 ps, cooled it to 1400 K in 9 ps and then to 100 K, and relaxed it. r²SCAN at 500 eV (PAW, Γ point, dipole correction) then relaxed it for up to 12 steps, towards 0.12 eV/Å. Atoms tagged 0 stayed where the potentials put them, and those tagged 2 moved as one body. The undoped stacks' and crystalline oxides' values were calculated beforehand in the DFT code, with the same PAW files. A threshold shift is the vacuum step of a blank, which is the same stack with a layer of HfO₂, less this stack's.", "check_against_measurements": "This method missed its check: for six elements, differences between mean shifts were 0.32 V off, where 0.25 was allowed and predicting no change gives 0.44. That supports a large change's direction, and not its size. The other quantities are unchecked. No measured shift was compared for Ca. Measured with Y alone, in other stacks: −0.14 V for 0.1 nm of its oxide, and −0.22 V for 0.7 nm (Zheng et al., IEEE Transactions on Electron Devices, 2022).", "limits": "There is no silicon channel, gate metal or fixed charge, and the layer was put at the interface by hand. The potentials have no explicit long-range electrostatics. PET-MAD's energies favour large dipoles more than r²SCAN's do, so it probably exaggerates differences between layers. The slab's free faces can set its gap. The melt's height is fixed by an assumed volume for each oxide, which the added thickness mostly repeats.", "note": "This is one small glass. Its step scatters from glass to glass by 0.6 to 1.2 V, depending on the layer, so only the mean of many is a prediction. A state's shares are as the DFT code divides it among the atoms, and another division would give other shares.", "zero_of_the_shifts": "The blank only adds HfO₂ to HfO₂, which should shift nothing, yet its vacuum step lies 0.26 ± 0.05 V from that of the stack with no layer, for an unknown cause. So the zero of these shifts is unsure by about that much, and those from the blank were mostly more negative than the measured ones.", "threshold_shift_of_all_cells_V": {"mean": -0.735, "standard_error": 0.08, "cells": 128, "mean_from_the_stack_with_no_layer": -0.47}, "r2SCAN": {"vacuum_step_hafnia_less_silica_eV": -1.331, "slab_gap_eV": 4.345, "highest_filled_state_shares": {"Si": 0.03, "O": 0.95, "Hf": 0.01, "Ca": 0.01, "Y": 0.01}, "lowest_empty_state_shares": {"Si": 0.0, "O": 0.39, "Hf": 0.61, "Ca": 0.0, "Y": 0.0}, "threshold_shift_V": -0.363, "largest_force_left_eV_per_angstrom": 0.074, "dopants": {"Ca": {"effective_coordination_number": 4.8, "oxygen_bond_angstrom": 2.324, "share_of_its_oxygens_on_Si": 0.68, "share_of_its_oxygens_on_Hf": 0.37}, "Y": {"effective_coordination_number": 5.12, "oxygen_bond_angstrom": 2.263, "share_of_its_oxygens_on_Si": 0.62, "share_of_its_oxygens_on_Hf": 0.62}}, "Si_O_Si_bridges": 37, "oxygens_on_one_Si": 22, "O_O_bonds": 0}, "structure_from_the_learned_potentials": {"cell_angstrom": [10.5, 10.5, 29.0], "elements": "Si O O O O O Si O O O O O Si Si O Si O O O Si O O O Si O Si Si Si O O Si Si O Si Si Si O O O Si Si O Si O O Si O O O O O Si O Si O O O O Si O Si O Si O O O O O O O O O O O O O O O Hf Hf O O O O O Hf Hf Hf Hf O O O O O O O Hf O Hf Hf O Hf O Hf Hf O O O O O Hf O O O O O O Hf O O O Hf O O Hf Hf O Hf O O Hf O Hf Hf O Hf O O O O O O Hf Hf O O O O Ca Y Y Ca O Ca Ca Y Y O O O O O", "tags": "110111110011111110000100100001110110001000001000001010101010001011100111111222121221212111212211212222212221112112122112121111122212212211122211111111111111111111", "positions_angstrom": [[9.972, 2.974, 11.48], [6.726, 9.801, 15.999], [5.498, 1.942, 7.818], [5.043, 6.892, 12.11], [8.789, 7.04, 18.257], [3.081, 7.462, 10.502], [2.295, 6.462, 9.522], [1.409, 3.872, 15.01], [8.62, 5.064, 6.718], [3.021, 6.167, 8.024], [7.997, 4.323, 14.381], [6.379, 2.431, 13.674], [3.779, 7.909, 11.905], [7.536, 1.469, 12.914], [2.07, 5.065, 10.364], [7.77, 9.537, 14.811], [7.217, 5.99, 16.435], [2.45, 4.68, 5.815], [6.457, 4.384, 8.047], [3.416, 8.642, 6.279], [3.221, 0.674, 7.458], [8.139, 5.81, 9.318], [1.993, 8.897, 7.075], [6.089, 3.212, 6.996], [9.182, 9.073, 15.545], [8.752, 9.887, 7.34], [2.376, 6.126, 6.51], [6.188, 8.374, 7.83], [5.011, 3.895, 5.992], [4.992, 7.012, 15.344], [2.243, 4.212, 11.79], [6.837, 3.422, 14.958], [9.232, 0.253, 6.041], [8.002, 5.216, 10.845], [1.472, 5.418, 14.459], [0.744, 7.982, 7.602], [3.233, 3.182, 7.811], [9.786, 8.64, 7.513], [0.979, 7.366, 9.1], [7.53, 5.58, 7.834], [8.826, 3.444, 6.62], [0.48, 1.343, 7.658], [0.002, 1.269, 6.099], [3.533, 9.895, 5.249], [7.891, 6.421, 11.933], [3.462, 3.5, 6.212], [7.404, 2.807, 6.148], [4.726, 8.61, 7.212], [8.807, 0.345, 8.66], [3.287, 2.171, 5.305], [4.998, 5.512, 17.643], [3.953, 1.818, 8.36], [8.867, 2.259, 12.426], [2.821, 0.724, 5.852], [0.968, 3.197, 12.026], [9.991, 2.781, 5.692], [4.212, 1.572, 9.892], [9.069, 2.975, 8.162], [5.609, 5.786, 16.165], [6.768, 6.92, 7.412], [9.789, 1.638, 8.719], [0.836, 6.633, 6.672], [1.419, 2.623, 16.0], [7.237, 9.408, 7.166], [4.526, 9.34, 11.728], [10.16, 1.922, 10.234], [9.41, 4.405, 11.042], [3.229, 7.18, 5.598], [1.272, 0.677, 5.338], [6.77, 4.172, 11.016], [3.608, 3.376, 11.94], [6.299, 8.528, 9.422], [1.046, 7.368, 18.026], [8.98, 5.319, 20.13], [1.043, 1.979, 19.889], [10.06, 5.442, 23.702], [2.003, 5.448, 23.741], [7.571, 3.7, 21.933], [2.536, 1.869, 18.477], [0.855, 0.192, 23.322], [8.878, 1.875, 19.976], [10.098, 3.692, 21.744], [2.004, 8.942, 23.741], [3.673, 7.589, 17.89], [4.805, 5.454, 23.683], [10.24, 0.151, 19.671], [3.436, 8.947, 22.207], [10.364, 3.671, 19.567], [4.895, 3.975, 19.597], [0.944, 8.973, 19.932], [4.806, 1.953, 23.685], [3.762, 0.114, 18.084], [10.097, 7.194, 21.745], [4.846, 7.199, 21.724], [1.146, 0.202, 18.059], [6.364, 0.726, 18.357], [8.688, 5.45, 22.229], [2.813, 7.985, 13.209], [8.688, 1.95, 22.229], [0.856, 7.195, 23.324], [7.573, 7.202, 21.934], [6.096, 0.202, 23.316], [4.805, 8.951, 23.681], [2.261, 8.931, 18.381], [0.857, 3.694, 23.324], [2.317, 0.194, 21.923], [4.845, 3.697, 21.728], [1.044, 3.128, 17.536], [6.614, 3.419, 18.804], [9.012, 3.781, 18.004], [6.098, 3.701, 23.316], [8.069, 0.431, 14.017], [3.624, 8.938, 20.095], [7.245, 5.452, 23.746], [3.472, 3.615, 18.271], [2.32, 3.697, 21.926], [10.06, 8.95, 23.701], [10.272, 7.161, 19.586], [9.189, 0.345, 17.769], [2.007, 1.943, 23.741], [6.977, 2.392, 16.201], [6.098, 7.202, 23.313], [6.267, 5.735, 19.816], [3.628, 5.568, 20.064], [4.868, 7.176, 19.528], [0.156, 10.244, 16.28], [4.183, 9.946, 14.848], [3.437, 1.946, 22.209], [7.248, 1.953, 23.751], [7.57, 0.203, 21.935], [7.719, 5.345, 18.455], [7.245, 8.953, 23.747], [3.436, 5.449, 22.209], [5.054, 10.467, 19.661], [2.317, 7.197, 21.922], [8.688, 8.952, 22.227], [8.952, 9.065, 20.049], [4.006, 1.907, 20.044], [2.863, 1.897, 16.299], [4.844, 0.2, 21.728], [10.065, 1.944, 23.697], [10.096, 0.19, 21.742], [3.344, 8.179, 15.087], [7.88, 2.025, 18.079], [7.449, 8.4, 13.715], [2.257, 5.294, 13.016], [5.507, 4.41, 15.175], [0.034, 6.076, 14.28], [7.745, 9.016, 17.932], [2.471, 5.605, 17.79], [8.491, 6.401, 14.232], [5.238, 4.757, 12.66], [1.809, 9.113, 16.164], [4.23, 1.01, 12.053], [6.501, 2.232, 9.96], [5.024, 0.725, 16.254], [6.57, 8.396, 11.548], [0.39, 1.481, 15.449], [0.928, 5.308, 19.452], [6.69, 0.801, 11.713], [6.088, 8.752, 19.379], [2.373, 6.208, 15.565]]}, "structure_after_r2SCAN": {"cell_angstrom": [10.5, 10.5, 29.0], "elements": "Si O O O O O Si O O O O O Si Si O Si O O O Si O O O Si O Si Si Si O O Si Si O Si Si Si O O O Si Si O Si O O Si O O O O O Si O Si O O O O Si O Si O Si O O O O O O O O O O O O O O O Hf Hf O O O O O Hf Hf Hf Hf O O O O O O O Hf O Hf Hf O Hf O Hf Hf O O O O O Hf O O O O O O Hf O O O Hf O O Hf Hf O Hf O O Hf O Hf Hf O Hf O O O O O O Hf Hf O O O O Ca Y Y Ca O Ca Ca Y Y O O O O O", "tags": "110111110011111110000100100001110110001000001000001010101010001011100111111222121221212111212211212222212221112112122112121111122212212211122211111111111111111111", "positions_angstrom": [[10.085, 3.124, 11.393], [6.804, 10.062, 15.86], [5.498, 1.942, 7.818], [5.162, 7.117, 12.041], [9.009, 7.575, 18.007], [3.16, 7.515, 10.419], [2.322, 6.512, 9.492], [1.526, 4.395, 14.846], [8.62, 5.064, 6.718], [3.021, 6.167, 8.024], [8.332, 4.614, 14.253], [6.516, 2.813, 13.549], [3.896, 8.097, 11.74], [7.597, 1.752, 12.815], [2.118, 5.105, 10.288], [7.91, 9.838, 14.71], [7.474, 6.472, 16.159], [2.45, 4.68, 5.815], [6.457, 4.384, 8.047], [3.416, 8.642, 6.279], [3.221, 0.674, 7.458], [8.203, 5.872, 9.26], [1.993, 8.897, 7.075], [6.089, 3.212, 6.996], [9.348, 9.52, 15.451], [8.752, 9.887, 7.34], [2.376, 6.126, 6.51], [6.188, 8.374, 7.83], [5.011, 3.895, 5.992], [5.211, 7.494, 15.091], [2.36, 4.316, 11.716], [7.07, 3.829, 14.761], [9.232, 0.253, 6.041], [8.12, 5.382, 10.814], [1.71, 5.889, 14.209], [0.744, 7.982, 7.602], [3.233, 3.182, 7.811], [9.786, 8.64, 7.513], [0.989, 7.394, 9.107], [7.53, 5.58, 7.834], [8.826, 3.444, 6.62], [0.48, 1.343, 7.658], [0.002, 1.269, 6.099], [3.533, 9.895, 5.249], [8.061, 6.653, 11.827], [3.462, 3.5, 6.212], [7.404, 2.807, 6.148], [4.726, 8.61, 7.212], [8.807, 0.345, 8.66], [3.287, 2.171, 5.305], [5.255, 6.018, 17.383], [3.953, 1.818, 8.36], [8.966, 2.448, 12.332], [2.821, 0.724, 5.852], [1.063, 3.353, 12.005], [9.991, 2.781, 5.692], [4.164, 1.631, 9.902], [9.069, 2.975, 8.162], [5.867, 6.287, 15.905], [6.768, 6.92, 7.412], [9.789, 1.638, 8.719], [0.836, 6.633, 6.672], [1.597, 3.099, 15.756], [7.237, 9.408, 7.166], [4.636, 9.507, 11.486], [10.268, 2.011, 10.194], [9.529, 4.559, 10.961], [3.229, 7.18, 5.598], [1.272, 0.677, 5.338], [6.853, 4.402, 11.05], [3.716, 3.471, 11.876], [6.334, 8.533, 9.406], [1.277, 7.906, 17.755], [9.217, 5.858, 19.852], [1.301, 2.497, 19.636], [10.295, 5.998, 23.422], [2.238, 6.004, 23.461], [7.806, 4.255, 21.653], [2.778, 2.392, 18.2], [1.09, 0.748, 23.042], [9.129, 2.434, 19.72], [10.332, 4.247, 21.465], [2.239, 9.497, 23.461], [3.915, 8.126, 17.575], [5.039, 6.01, 23.403], [10.502, 0.696, 19.407], [3.67, 9.502, 21.927], [10.604, 4.191, 19.287], [5.116, 4.519, 19.312], [1.186, 9.514, 19.663], [5.041, 2.509, 23.405], [4.016, 0.64, 17.786], [10.332, 7.749, 21.465], [5.081, 7.754, 21.444], [1.388, 0.72, 17.78], [6.634, 1.232, 18.146], [8.923, 6.005, 21.949], [2.93, 8.316, 13.037], [8.922, 2.505, 21.949], [1.09, 7.75, 23.044], [7.808, 7.757, 21.654], [6.331, 0.758, 23.037], [5.04, 9.507, 23.401], [2.496, 9.46, 18.108], [1.091, 4.249, 23.044], [2.552, 0.75, 21.643], [5.08, 4.253, 21.448], [1.219, 3.569, 17.299], [6.846, 3.951, 18.566], [9.232, 4.314, 17.73], [6.332, 4.256, 23.036], [8.107, 0.766, 13.967], [3.844, 9.479, 19.808], [7.48, 6.007, 23.466], [3.671, 4.154, 17.996], [2.554, 4.253, 21.646], [10.295, 9.506, 23.421], [10.503, 7.69, 19.312], [9.436, 0.902, 17.52], [2.242, 2.499, 23.461], [7.129, 2.815, 16.019], [6.332, 7.757, 23.033], [6.493, 6.276, 19.556], [3.849, 6.125, 19.77], [5.106, 7.716, 19.257], [0.359, 10.733, 16.038], [4.372, 10.472, 14.432], [3.671, 2.502, 21.929], [7.482, 2.509, 23.471], [7.804, 0.759, 21.655], [7.95, 5.874, 18.201], [7.48, 9.508, 23.467], [3.67, 6.004, 21.929], [5.281, 11.003, 19.394], [2.551, 7.752, 21.642], [8.922, 9.508, 21.948], [9.197, 9.617, 19.785], [4.245, 2.447, 19.755], [3.065, 2.414, 16.021], [5.079, 0.755, 21.448], [10.3, 2.499, 23.418], [10.33, 0.746, 21.462], [3.566, 8.658, 14.86], [8.115, 2.555, 17.855], [7.666, 8.695, 13.603], [2.534, 5.529, 12.825], [5.786, 4.894, 14.935], [0.315, 6.591, 13.933], [7.991, 9.566, 17.768], [2.703, 6.145, 17.528], [8.749, 6.71, 14.019], [5.226, 4.992, 12.574], [2.048, 9.634, 15.891], [4.21, 1.054, 12.136], [6.306, 2.536, 10.013], [5.268, 1.166, 15.95], [6.695, 8.607, 11.478], [0.596, 1.944, 15.173], [1.154, 5.832, 19.157], [6.718, 1.046, 11.671], [6.314, 9.287, 19.165], [2.606, 6.698, 15.303]]}, "run_times": ["melt and quench of 2 cells with the learned potential PET-MAD, 64 runs (162 atoms): 2,284 to 5,014 s each on 4 vCPUs (AMD EPYC, Intel Xeon).", "r²SCAN relaxation, 128 runs (162 atoms): 101 to 951 s each on 16 vCPUs (AMD EPYC, Intel Xeon).", "HSE06 single point, 4 runs (162 atoms): 421 to 576 s each on 16 vCPUs (AMD EPYC)."]}